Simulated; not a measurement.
{"formula": "IrAsS", "space_group": "Pca2_1", "property": "refractive index and optical absorption", "method": {"name": "r²SCAN by independent particles, moved to HSE06's gap, without excitons, local fields, phonons or spin–orbit coupling", "program": "dft", "known_error": "In our tests on 54 crystals with direct gaps over 1.2 eV, it missed the refractive index measured below the gap by 3% on average, while Abbe numbers were about a quarter too high, and absorption near the edge was often only half the measured."}, "notes": ["If p, d or f levels of Ir form a band edge, spin–orbit coupling mixes them, which can brighten a weak or forbidden transition, though not one that parity forbids.", "The onsets share the error of HSE06's gap. In our tests on nine compounds of Pd, Pt or Ir without moments, none an oxide, fluoride or chloride, HSE06 missed the measured gap by 0.3 eV on average, either way.", "Coordinates of k are in the reciprocal axes of the conventional cell.", "The remaining notes are on the crystal's structure and ground state.", "The gap in r²SCAN is typically 20 to 30% too narrow, by our tests."], "caution": "Some of these results are doubtful; see the notes after them.", "values": {"refractive_index_at_long_wavelengths": 3.51, "electronic_permittivity": 12.3, "refractive_index_at_589_nm": 3.86, "refractive_index_at_589_nm_by_polarisation": {"along a": 3.86, "along b": 3.86, "along c": 3.87}, "birefringence_at_long_wavelengths": 0.006, "birefringence_at_589_nm": 0.009, "abbe_number": null, "onset_of_direct_absorption_at_1_per_μm_eV": 3.06, "onset_above_band_gap_eV": 0.82, "onset_of_direct_absorption_at_10_per_μm_eV": 3.12, "direct_absorption_at_589_nm_per_μm": 0, "efficiency_of_an_ideal_solar_cell_0.5_μm_thick_by_direct_absorption_percent": 2.7}, "structure": {"cell": {"a": 5.811, "b": 5.815, "c": 5.807}, "sites": [["Ir", "4a", 0.0015, 0.2459, 0], ["As", "4a", 0.1167, 0.6336, 0.1162], ["S", "4a", 0.1129, 0.1355, 0.3871]], "relaxed_in": "r²SCAN", "starting_structure": "a calculated one from the Open Quantum Materials Database"}, "ground_state": {"method": "r²SCAN", "program": "dft", "energy_above_hull_meV_per_atom": 0, "magnetic_order": "none"}, "notes_on_the_results": {"notes": ["Every transition is moved up by 0.64 eV, which makes the least direct gap 3.06 eV, as in HSE06. The band gap in HSE06 is 2.24 eV, and without phonons nothing is absorbed between the two.", "The transition across r²SCAN's least direct gap, at a point near k = (0.22, 0, 0.06), is weak: its Kane energy 2|p|²/m is 0.23 eV, as a mean over polarisations (0.00 along a, 0.70 along b and 0.00 along c). The first transition at that point whose mean Kane energy is 1 eV or more lies 0.53 eV higher. But absorption is strong just above that gap, so the transition across the least direct gap doesn't describe the edge.", "Up to 10 eV, the mean ε₂, smoothed, has a peak of 25 at 3.9 eV.", "The mean index rises by 0.3355 from 656 to 486 nm, for an Abbe number of 8.5, which doesn't count, since with phonons the crystal would absorb some of that light across its indirect gap.", "Sunlight (AM1.5G) offers 10.0 mA/cm² above the band gap of 2.24 eV, of which a film 500 nm thick on a mirror, with no reflection at its front, absorbs 1.6 by direct transitions. With only the radiative loss of a perfect absorber with that gap, a film's efficiency would be 2.7%. With so indirect a gap a real film also absorbs with a phonon's help, as silicon does, and could be far more efficient.", "Spin–orbit coupling, which is left out, narrows the least direct gap by 0.07 eV, and may move the onsets by as much."]}, "run_times": {"this_property": ["HSE06 single point with band energies (12 atoms, 54 k-points, bands at 12 k-points): 45 s on 16 vCPUs (AMD EPYC).", "r²SCAN single point with independent-particle optics, 2 runs (12 atoms, 96 k-points): 34 s (1 k-point for the optics, 39 empty bands) and 9.5 min (61 empty bands) on 4 vCPUs (AMD EPYC).", "Together these used 52 vCPU-minutes."]}}